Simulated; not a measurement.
{"material": "amorphous Zn₆₇In₁₇W₁₆ oxide", "family": "amorphous oxide semiconductors", "design": {"base": "Zn", "second": "W", "second_percent": 16, "third": "In", "third_percent": 17, "fourth": null, "fourth_percent": 0}, "nominal_atomic_percent": {"In": 7.07, "O": 58.42, "W": 6.65, "Zn": 27.86}, "method": "One cell of this glass, which learned potentials quenched from the melt and DFT then relaxed. One cell's values scatter about the glass's. Springs kept the hot anions from pairing. So fast a quench leaves more disorder than a real glass has, and the composition may really crystallise or unmix. VASP then calculated the cells in r²SCAN+rVV10 at one k-point, without spin. A cell counts as relaxed if no force is over 0.15 eV/Å. A learned potential proposes how the ions follow a strain or a field, and directions in which it slides are pinned. That can leave one cell's modulus a fifth too high. The moduli are Voigt's averages, an upper bound. Neighbours are counted within 1.32 times the cation's usual distance to its three nearest anions, and their means are over the cations. The mean bond length averages each kind of bond's median. The formation energy is from the elements' crystals and molecules, whose runs had their own cutoff and k-meshes, with no correction. The electrons' responses are plain r²SCAN's. ε∞ is from our DFT code, by perturbation theory on a 3×3×3 mesh, with the cells as VASP had relaxed them. The ions' part of κ is VASP's, with Born charges from a finite field at one k-point. The spectrum is VASP's, of independent electrons on a 3×3×3 mesh, with the empty bands raised by HSE06's shift. Tauc's line is fitted where α is 30,000 to 200,000 per cm, and no gap is given where it ends well below the cells' lowest transitions. The index is at 633 nm, from our DFT code's ε∞, with that spectrum's dispersion.", "check_against_measurements": {"summary": "Against measurements on dense films and bulk glasses of oxides and oxynitrides, this method's mean error, and its root-mean-square error in a change, were: density 1% low and 5% (45 cases); Young's modulus 18% low and 21% (29 cases); index 1% high and 3% (34 cases); dielectric constant κ 3% low and 37% (76 cases); Tauc gap 13% low and 23% (31 cases, and 1 with no value). Over amorphous materials of all sorts, they were 1% high and 2% for 50 bond lengths, and 1% high and 13% for 53 coordination numbers. No formation energy or thermal conductivity was compared. Those cases had ε∞ from VASP's finite field at one k-point, so the index and κ with our DFT code's ε∞ haven't been compared with measurements.", "properties": {"density": {"bar": "met", "least_change_taken_as_resolved": "12%"}, "Young's modulus": {"bar": "missed, with an error in a change of 21% (23% among films), against a bar of 11% and 64% for predicting no change", "least_change_taken_as_resolved": "26%"}, "refractive index": {"bar": "missed, with an error in a change of 4.1% among films, against a bar of 3.5% and 19% for predicting no change", "least_change_taken_as_resolved": "7%"}, "dielectric constant κ": {"bar": "missed, with an error in a change of 37% (45% among films), against a bar of 15% and 90% for predicting no change", "least_change_taken_as_resolved": "57%"}, "mean bond length": {"bar": "missed, with an error in a change of 2.7% among films, against a bar of 2% and 22% for predicting no change", "least_change_taken_as_resolved": "4%"}, "mean coordination number": {"bar": "missed, with an error in a change of 13% (15% among films), against a bar of 10% and 69% for predicting no change", "least_change_taken_as_resolved": "17%"}}}, "atoms_in_the_cell": {"In": 8, "O": 58, "W": 6, "Zn": 28}, "density_g_per_cm3": 6.132, "youngs_modulus_gpa": 79.739, "mean_coordination": 4.548, "mean_bond_length_angstrom": 2.003, "formation_energy_ev_per_atom": -1.758, "static_dielectric_constant": 13.177, "refractive_index": 2.085, "bulk_modulus_gpa": 79.816, "shear_modulus_gpa": 29.898, "electronic_dielectric_constant": 4.125, "hse06_gap_between_levels_at_gamma_ev": 3.015, "failures": [], "structure_from_the_learned_potential": {"cubic_cell_side_angstrom": 11.043, "positions_angstrom": {"In": [[5.441, 9.355, 5.073], [4.679, 4.558, 7.869], [5.319, 1.495, 5.466], [6.321, 4.486, 2.75], [7.994, 1.446, 3.557], [8.695, 9.656, 4.248], [0.022, 4.887, 5.244], [7.629, 3.779, 5.588]], "O": [[3.441, 9.75, 2.416], [9.977, 10.045, 6.01], [2.755, 4.932, 8.747], [7.071, 8.232, 4.308], [10.28, 2.429, 1.316], [1.551, 9.177, 6.265], [9.822, 0.165, 3.332], [9.037, 8.608, 2.283], [0.939, 6.648, 6.321], [8.708, 7.424, 10.36], [2.693, 0.847, 7.767], [5.028, 2.987, 9.427], [0.814, 3.797, 6.805], [6.918, 4.127, 7.602], [4.683, 1.062, 1.79], [6.745, 5.364, 4.564], [10.174, 4.951, 8.826], [1.328, 0.674, 2.161], [3.529, 7.124, 1.545], [0.195, 3.299, 3.696], [3.879, 7.86, 4.413], [8.518, 2.168, 9.74], [4.089, 2.902, 6.56], [0.97, 9.979, 9.338], [0.944, 7.063, 9.878], [9.869, 7.771, 4.932], [4.156, 4.535, 2.503], [6.369, 8.853, 0.911], [5.604, 0.692, 10.394], [6.904, 10.916, 4.675], [4.446, 6.285, 6.798], [7.882, 9.938, 9.122], [6.324, 2.704, 4.145], [10.521, 5.613, 3.294], [1.439, 4.099, 1.624], [1.069, 1.092, 5.523], [6.149, 3.311, 0.908], [5.389, 9.188, 7.117], [10.337, 8.124, 7.92], [2.898, 2.435, 3.737], [8.86, 2.1, 5.364], [3.995, 10.998, 4.881], [10.417, 1.196, 8.114], [6.828, 6.09, 1.56], [2.222, 5.229, 4.378], [9.148, 5.201, 5.975], [7.568, 7.035, 7.367], [1.23, 7.973, 3.343], [5.605, 6.699, 9.681], [8.484, 3.685, 2.788], [9.973, 5.13, 0.795], [0.958, 9.013, 0.956], [9.628, 10.709, 0.107], [6.108, 1.169, 7.452], [3.345, 8.766, 10.329], [0.889, 2.409, 9.997], [3.219, 2.613, 0.281], [7.461, 0.823, 1.693]], "W": [[2.565, 4.046, 3.057], [2.939, 8.137, 2.874], [10.145, 4.065, 2.213], [1.574, 8.68, 10.365], [4.979, 2.12, 0.307], [10.957, 8.451, 6.31]], "Zn": [[10.247, 6.241, 10.305], [9.249, 0.207, 9.231], [0.355, 1.341, 3.76], [10.409, 7.459, 2.938], [5.632, 7.408, 7.85], [10.782, 10.544, 1.659], [8.448, 9.155, 0.314], [8.533, 5.373, 7.855], [6.956, 2.519, 8.733], [10.231, 2.995, 9.057], [4.848, 7.785, 0.057], [8.461, 8.222, 8.553], [10.233, 1.056, 6.22], [2.159, 2.54, 6.402], [2.367, 3.625, 9.919], [3.161, 0.574, 2.98], [4.337, 1.561, 8.253], [2.882, 6.576, 5.833], [2.443, 10.854, 6.11], [7.12, 6.4, 10.778], [8.733, 1.473, 0.483], [7.166, 7.72, 2.423], [1.135, 0.823, 8.83], [6.449, 10.435, 8.041], [1.157, 2.026, 0.826], [6.068, 10.691, 1.14], [1.005, 5.353, 8.005], [7.826, 6.726, 5.405]]}}, "structure_relaxed_by_dft": {"cubic_cell_side_angstrom": 10.899, "positions_angstrom": {"In": [[5.344, 9.234, 5.105], [4.624, 4.639, 8.026], [5.278, 1.484, 5.448], [6.194, 4.424, 2.644], [7.852, 1.437, 3.451], [8.562, 9.554, 4.23], [10.896, 4.823, 5.085], [7.461, 3.779, 5.49]], "O": [[3.618, 9.603, 2.317], [9.908, 9.925, 5.921], [2.675, 4.828, 8.848], [6.918, 8.171, 4.205], [10.18, 2.347, 1.259], [1.578, 9.053, 6.449], [9.688, 0.178, 3.286], [8.951, 8.534, 2.22], [0.881, 6.55, 6.193], [8.565, 7.307, 10.161], [2.691, 0.854, 7.597], [5.025, 2.958, 9.386], [0.828, 3.728, 6.6], [6.837, 4.126, 7.51], [4.685, 1.045, 1.831], [6.669, 5.373, 4.388], [10.089, 4.898, 8.657], [1.35, 0.517, 2.112], [3.268, 6.916, 1.603], [0.334, 3.32, 3.468], [3.756, 7.826, 4.349], [8.425, 2.134, 9.643], [4.099, 2.984, 6.486], [1.235, 9.94, 9.456], [1.03, 7.001, 9.784], [9.648, 7.669, 4.917], [4.076, 4.492, 2.332], [6.28, 8.665, 0.839], [5.372, 0.513, 10.209], [6.798, 10.817, 4.674], [4.308, 6.221, 6.762], [7.699, 9.839, 9.13], [6.198, 2.69, 4.05], [10.357, 5.569, 3.126], [1.389, 4.235, 1.356], [1.083, 1.088, 5.368], [6.158, 3.185, 0.879], [5.241, 9.143, 7.163], [10.194, 8.062, 7.9], [2.849, 2.468, 3.624], [8.766, 2.148, 5.219], [3.94, 10.87, 4.805], [10.299, 1.166, 7.977], [6.428, 6.073, 1.382], [2.171, 5.268, 4.171], [9.021, 5.129, 5.857], [7.43, 6.988, 7.224], [1.132, 8.182, 3.59], [5.506, 6.25, 9.474], [8.363, 3.637, 2.676], [9.695, 5.041, 0.603], [1.277, 8.768, 1.149], [9.637, 10.496, 0.058], [6.03, 1.16, 7.415], [3.569, 8.44, 10.181], [0.904, 2.427, 9.86], [3.185, 2.537, 0.381], [7.366, 0.607, 1.647]], "W": [[2.467, 4.045, 2.875], [2.781, 8.129, 2.815], [10.001, 4.028, 2.033], [1.806, 8.525, 10.331], [4.924, 2.039, 0.273], [10.853, 8.322, 6.285]], "Zn": [[10.169, 6.26, 10.068], [9.138, 0.176, 9.067], [0.362, 1.347, 3.622], [10.309, 7.434, 2.979], [5.51, 7.351, 7.78], [10.601, 10.199, 1.709], [8.235, 9.087, 0.233], [8.447, 5.357, 7.732], [6.929, 2.503, 8.574], [10.104, 2.963, 8.96], [4.885, 7.245, 0.256], [8.271, 8.208, 8.381], [10.123, 1.087, 6.082], [2.217, 2.53, 6.201], [2.112, 3.95, 10.363], [3.155, 0.568, 2.967], [4.226, 1.706, 8.135], [2.85, 6.504, 5.67], [2.396, 10.685, 5.997], [7.136, 6.11, 10.496], [8.63, 1.338, 0.479], [7.071, 7.605, 2.349], [1.173, 0.864, 8.68], [6.011, 10.387, 8.411], [1.098, 1.646, 0.653], [5.803, 10.415, 1.248], [1.073, 5.174, 7.873], [7.778, 6.691, 5.276]]}}, "run_times": ["r²SCAN response to a field in our DFT code, 4 runs (97 to 100 atoms): 28 to 38 s each on one H100."]}